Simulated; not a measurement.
{"conductor": "Ag (fcc)", "space_group": "Fm-3m (225)", "shape": "a free-standing (110) film", "atoms_in_the_bare_cut's_repeat": "Ag12", "nominal_thickness_nm_at_r²SCAN's_lattice": 1.74, "series": ["The (110) films of Ag (fcc)", "Conductors' bare films of about 1.8 nm in thickness"], "about": "The ballistic conductance counts the channels that are open along the current, with the atoms at rest. It's the most that this perfect periodic structure could pass, with ideal contacts, and isn't a resistivity: a real line conducts far less once it's longer than a mean free path, and roughness can scatter its surface's states most.", "method": "Plane-wave PAW DFT in VASP, in r²SCAN, PBEsol, RPBE and PBEsol+SOC, at 450 eV, with the datasets Ag, about 15 Å of vacuum and no dipole correction. The structure is r²SCAN's, and in PBEsol and RPBE it's scaled evenly to that method's own bulk volume, without being relaxed again. PBEsol+SOC adds spin–orbit coupling to PBEsol's converged potential, without further self-consistency. The self-consistent run, which gives the work function, has a Gaussian smearing of 0.06 eV, and k-points that span 96 Å or more. In its fixed potential we took the bands and their slopes at 176 k-points in r²SCAN. Our own script then continued each level linearly across its cell of that mesh, found the chemical potential at 300 K, and averaged the number of open channels over the electrons' energies. The bulk's values are calculated likewise, along the same direction. The nominal thickness is that of a layer that holds the conductor's atoms at the bulk's mean volume for an atom. The excess energy is at 0 K, over as much of the bulk crystal as its atoms make. 1 fΩ m² is 10⁻¹⁵ Ω m², and one quantum is 77.5 µS.", "structure_found_by": "It's a flat cut through the crystal. It keeps r²SCAN's bulk lattice along its plane, in the shortest repeat. PBEsol relaxed all its atoms, both as cut and from a shaken start with no symmetry. The shaken one ended no lower, to within 5 meV, so r²SCAN then relaxed the other. Longer repeats and other packings weren't searched, so it needn't be the lowest form, and a real film might reconstruct or break up. r²SCAN's relaxation has 0.1 eV of smearing, and k-points that span 40 Å or more. With those it also tried a start with parallel moments and one with mixed signs. No moment of 0.1 μB stayed that lowers the cell by 3 meV, so the final runs start with no spin.", "tests": "Our sums gave free electrons' exact conductance within 1% in one, two and three dimensions, but they can miscount at a node or a small gap, usually upwards, unless the mesh there is very fine. Several metals' bulk conductances are within about 1% of those that a second code, our DFT code, gave by another method, and CoSi's and CuAl2's within 3%. A finer mesh moved most tested bulks' by at most about 1%. In seven films, of Cu, Ru, Mo, NiAl, MoP, CoSi and NbAs, a cutoff of 600 eV, 5 Å more vacuum, denser k-points or a finer mesh for the bands moved r²SCAN's conductance by at most 1.1%, its excess energy by 0.4% and its work function by 0.03 eV (0.7%). ", "lab_check": "The conductance hasn't been checked against measurements. The work functions missed our check, on 24 clean faces of ten elements, in films of 1.5 nm or more, against Derry, Kern and Worth's recommended values (as arXiv:1902.07811 quotes them). On average r²SCAN's were 0.28 eV (5.9%) off, PBEsol's 0.20 eV (4.2%) and RPBE's 0.41 eV (8.7%), mostly too low, where our mark was 5%. Their changes between faces were 38 to 43% off, against a mark of 35%, though about 89% had the right sign.", "results": {"r²SCAN": {"ballistic_conductance_along": {"[1-10]": {"in_quanta_of_2e2_over_h_per_nm_of_width": 20.7, "per_area_of_the_cross_section_per_fOhm_m2": 0.92, "the_bulk's_per_fOhm_m2": 0.907, "over_the_bulk's": 1.01, "quanta_with_the_chemical_potential_shifted_by_eV": {"-0.2": 20.1, "-0.1": 20.3, "+0.1": 20.6, "+0.2": 20.6}, "conductivity_over_the_bulk's_if_all_states_had_one_lifetime": 0.968}, "[001]": {"in_quanta_of_2e2_over_h_per_nm_of_width": 17.4, "per_area_of_the_cross_section_per_fOhm_m2": 0.776, "the_bulk's_per_fOhm_m2": 0.856, "over_the_bulk's": 0.906, "quanta_with_the_chemical_potential_shifted_by_eV": {"-0.2": 16.8, "-0.1": 17.0, "+0.1": 17.4, "+0.2": 17.3}, "conductivity_over_the_bulk's_if_all_states_had_one_lifetime": 0.752}}, "density_of_states_at_the_chemical_potential_per_eV_and_atom_of_the_conductor": 0.288, "the_bulk's_density_of_states": 0.258, "work_function_eV": 4.15, "excess_energy_eV_per_atom": 0.132, "excess_energy_per_nominal_surface_J_m2": 1.06}, "PBEsol": {"lengths_scaled_by": 0.9872, "ballistic_conductance_along": {"[1-10]": {"in_quanta_of_2e2_over_h_per_nm_of_width": 21.3, "per_area_of_the_cross_section_per_fOhm_m2": 0.959, "the_bulk's_per_fOhm_m2": 0.925, "over_the_bulk's": 1.04, "quanta_with_the_chemical_potential_shifted_by_eV": {"-0.2": 20.5, "-0.1": 21.0, "+0.1": 21.5, "+0.2": 21.3}, "conductivity_over_the_bulk's_if_all_states_had_one_lifetime": 0.987}, "[001]": {"in_quanta_of_2e2_over_h_per_nm_of_width": 17.2, "per_area_of_the_cross_section_per_fOhm_m2": 0.775, "the_bulk's_per_fOhm_m2": 0.87, "over_the_bulk's": 0.89, "quanta_with_the_chemical_potential_shifted_by_eV": {"-0.2": 16.9, "-0.1": 17.1, "+0.1": 17.3, "+0.2": 17.2}, "conductivity_over_the_bulk's_if_all_states_had_one_lifetime": 0.748}}, "density_of_states_at_the_chemical_potential_per_eV_and_atom_of_the_conductor": 0.289, "the_bulk's_density_of_states": 0.262, "work_function_eV": 4.33, "excess_energy_eV_per_atom": 0.142, "excess_energy_per_nominal_surface_J_m2": 1.18}, "RPBE": {"lengths_scaled_by": 1.0253, "ballistic_conductance_along": {"[1-10]": {"in_quanta_of_2e2_over_h_per_nm_of_width": 19.9, "per_area_of_the_cross_section_per_fOhm_m2": 0.865, "the_bulk's_per_fOhm_m2": 0.867, "over_the_bulk's": 0.999, "quanta_with_the_chemical_potential_shifted_by_eV": {"-0.2": 19.4, "-0.1": 19.6, "+0.1": 20.3, "+0.2": 20.4}, "conductivity_over_the_bulk's_if_all_states_had_one_lifetime": 0.952}, "[001]": {"in_quanta_of_2e2_over_h_per_nm_of_width": 16.9, "per_area_of_the_cross_section_per_fOhm_m2": 0.732, "the_bulk's_per_fOhm_m2": 0.822, "over_the_bulk's": 0.89, "quanta_with_the_chemical_potential_shifted_by_eV": {"-0.2": 15.8, "-0.1": 16.3, "+0.1": 16.8, "+0.2": 16.8}, "conductivity_over_the_bulk's_if_all_states_had_one_lifetime": 0.73}}, "density_of_states_at_the_chemical_potential_per_eV_and_atom_of_the_conductor": 0.302, "the_bulk's_density_of_states": 0.284, "work_function_eV": 3.99, "excess_energy_eV_per_atom": 0.085, "excess_energy_per_nominal_surface_J_m2": 0.66}, "PBEsol+SOC": {"lengths_scaled_by": 0.9872, "ballistic_conductance_along": {"[1-10]": {"in_quanta_of_2e2_over_h_per_nm_of_width": 21.3, "per_area_of_the_cross_section_per_fOhm_m2": 0.959, "the_bulk's_per_fOhm_m2": 0.925, "over_the_bulk's": 1.04, "quanta_with_the_chemical_potential_shifted_by_eV": {"-0.2": 20.5, "-0.1": 21.0, "+0.1": 21.5, "+0.2": 21.2}, "conductivity_over_the_bulk's_if_all_states_had_one_lifetime": 0.985}, "[001]": {"in_quanta_of_2e2_over_h_per_nm_of_width": 17.1, "per_area_of_the_cross_section_per_fOhm_m2": 0.773, "the_bulk's_per_fOhm_m2": 0.87, "over_the_bulk's": 0.888, "quanta_with_the_chemical_potential_shifted_by_eV": {"-0.2": 16.9, "-0.1": 17.0, "+0.1": 17.3, "+0.2": 17.2}, "conductivity_over_the_bulk's_if_all_states_had_one_lifetime": 0.744}}, "density_of_states_at_the_chemical_potential_per_eV_and_atom_of_the_conductor": 0.291, "the_bulk's_density_of_states": 0.263}}, "agreement_on_the_conductance_per_area": {"[1-10]": {"range_across_methods_as_percent_of_their_mean": 10, "it_is": "within 3% of the bulk's in at least one method"}, "[001]": {"range_across_methods_as_percent_of_their_mean": 6, "it_is": "below the bulk's in every method"}}, "inside_the_film": {"about": "In r²SCAN. The shares of the conductance along [1-10] weigh each state by its projections on the atoms' spheres, which favour d orbitals.", "layers": 12, "spacings_of_the_top_layers_in_the_bulk_and_here_A": [[1.451, 1.324], [1.451, 1.514], [1.451, 1.434]], "percent_of_the_conductance_by_layer_from_the_top": [["Ag", 8.0], ["Ag", 8.2], ["Ag", 8.4], ["Ag", 8.3], ["Ag", 8.5], ["Ag", 8.5], ["Ag", 8.5], ["Ag", 8.5], ["Ag", 8.3], ["Ag", 8.4], ["Ag", 8.2], ["Ag", 8.0]]}, "structure_in_r²SCAN": {"repeat_A": [[2.9027, 0.0, 0.0], [0.0, 4.105, 0.0]], "currents'_directions": {"[1-10]": [1.0, 0.0, 0.0], "[001]": [0.0, 1.0, 0.0]}, "atoms_A": [["Ag", 1.451, 2.053, 7.574], ["Ag", 0.0, 0.0, 8.899], ["Ag", 1.451, 2.053, 10.413], ["Ag", 0.0, 0.0, 11.847], ["Ag", 1.451, 2.053, 13.317], ["Ag", 0.0, 0.0, 14.767], ["Ag", 1.451, 2.053, 16.233], ["Ag", 0.0, 0.0, 17.683], ["Ag", 1.451, 2.053, 19.153], ["Ag", 0.0, 0.0, 20.587], ["Ag", 1.451, 2.053, 22.101], ["Ag", 0.0, 0.0, 23.426]]}, "run_times": ["r²SCAN relaxation of a bulk crystal, in VASP (1 atoms): 16 s on 16 vCPUs (Intel Xeon).", "r²SCAN bands of a bulk crystal, in VASP (1 atoms): 154 s on 16 vCPUs (AMD EPYC).", "PBEsol relaxation of a bulk crystal, in VASP, 2 runs (1 atoms): 5 to 8 s each on 16 vCPUs (Intel Xeon).", "PBEsol bands of a bulk crystal, in VASP (1 atoms): 69 s on 16 vCPUs (AMD EPYC).", "RPBE relaxation of a bulk crystal, in VASP, 2 runs (1 atoms): 6 to 12 s each on 16 vCPUs (Intel Xeon).", "RPBE bands of a bulk crystal, in VASP (1 atoms): 113 s on 16 vCPUs (Intel Xeon).", "PBEsol bands with spin–orbit coupling of a bulk crystal, in VASP (1 atoms): 325 s on 16 vCPUs (Intel Xeon).", "PBEsol relaxation of a film, in VASP, 2 runs (12 atoms): 365 to 592 s each on 16 vCPUs (AMD EPYC, Intel Xeon).", "r²SCAN relaxation of a film, in VASP (12 atoms): 1,278 s on 16 vCPUs (AMD EPYC).", "r²SCAN single point of a film, in VASP, 2 runs (12 atoms): 434 to 822 s each on 16 vCPUs (AMD EPYC, Intel Xeon).", "r²SCAN bands of a film, in VASP (12 atoms): 3,179 s on 16 vCPUs (Intel Xeon).", "r²SCAN single point of a bulk crystal, in VASP (1 atoms): 390 s on 16 vCPUs (AMD EPYC).", "PBEsol bands of a film, in VASP (12 atoms): 916 s on 16 vCPUs (AMD EPYC).", "PBEsol single point of a bulk crystal, in VASP (1 atoms): 145 s on 16 vCPUs (AMD EPYC).", "RPBE bands of a film, in VASP (12 atoms): 1,681 s on 16 vCPUs (AMD EPYC).", "RPBE single point of a bulk crystal, in VASP (1 atoms): 281 s on 16 vCPUs (AMD EPYC).", "PBEsol bands with spin–orbit coupling of a film, in VASP (12 atoms): 2,536 s on 16 vCPUs (Intel Xeon)."]}